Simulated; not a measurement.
{"material": "amorphous As₁₈Te₅₅Se₂₇", "family": "selector and phase-change alloys", "design": {"base": "Te", "second": "As", "second_percent": 18, "third": "Se", "third_percent": 27, "fourth": null, "fourth_percent": 0}, "nominal_atomic_percent": {"As": 18.0, "Se": 27.0, "Te": 55.0}, "method": "One cell of this glass. A learned potential (a NEP) made a melt of about 100 atoms at 1400 K. The DFT code then cooled it on r²SCAN+rVV10's own forces, from 1200 to 300 K at 14 K/ps under 0.3 GPa, at Γ, with large-core PAW datasets, a cutoff of 300 eV, a smearing of 0.15 eV, steps of 10 fs and a loose convergence of the electrons. It then relaxed the atoms and the volume at 0 K, with its usual datasets. One cell's values scatter about the glass's. The load was chosen to bring six trial glasses near their measured densities when a learned potential cooled them. So fast a quench leaves more disorder than a real glass has, and the composition may really crystallise or unmix. The DFT code calculated the cells in r²SCAN+rVV10 at Γ, without spin. A cell counts as relaxed if no force is over 0.15 eV/Å. A learned potential proposes how the ions follow a strain or a field, and directions in which it slides are pinned. That can leave one cell's modulus a fifth too high. The moduli are Voigt's averages, an upper bound. Neighbours are counted within 0.4 Å of the sum of their covalent radii but not across four-membered rings, and their means are over the atoms. The mean bond length averages each kind of bond's median. The formation energy is from the elements' crystals, in the same build and at the same cutoff but on their own k-meshes, with no correction. The electrons' responses are plain r²SCAN's. ε∞ and the Born charges are by perturbation theory, on a shifted 2×2×2 mesh. The spectrum is the DFT code's, of independent electrons on a 2×2×2 mesh, with the empty bands raised by HSE06's shift. Tauc's line is fitted where α is 100,000 to 400,000 per cm. The index is at 1550 nm, from that spectrum alone. The index leaves out the defects' absorption, below the Tauc gap or under 0.25 eV in r²SCAN. From that cut up to the foot of the range of Tauc's fit, or to 0.2 eV above the cut if that is higher, ε₂ is capped by a curve of Tauc's form, (1 − cut/E)², which is scaled to meet the spectrum there, so that ε₂ falls to zero with no step. That shape is a choice. The cut, and the share of ε₂ that the cap keeps, are the whole glass's. A nearly gapless cell's index can be a fifth from the others'. In plain r²SCAN this cell's gap is 0.53 eV at Γ, but 0.25 eV on the spectrum's mesh, so a gap at Γ overstates its band gap.", "check_against_measurements": "None of these values has been checked against measurements.", "atoms_in_the_cell": {"As": 18, "Se": 27, "Te": 55}, "density_g_per_cm3": 5.29, "youngs_modulus_gpa": null, "mean_coordination": 2.34, "mean_bond_length_angstrom": 2.653, "formation_energy_ev_per_atom": 0.071, "static_dielectric_constant": 26.604, "refractive_index": 4.174, "tauc_gap_ev": 0.686, "bulk_modulus_gpa": null, "shear_modulus_gpa": null, "electronic_dielectric_constant": 15.933, "hse06_gap_between_levels_at_gamma_ev": 0.803, "failures": [], "structure_relaxed_by_dft": {"cubic_cell_side_angstrom": 14.881, "positions_angstrom": {"As": [[13.848, 13.485, 5.373], [3.763, 9.449, 11.504], [8.994, 2.125, 0.111], [13.879, 4.278, 0.863], [5.933, 13.102, 6.122], [13.93, 11.809, 0.774], [5.699, 12.036, 13.624], [3.037, 5.243, 3.931], [0.31, 9.68, 3.477], [4.693, 11.621, 2.913], [1.933, 8.034, 5.999], [0.363, 12.308, 7.107], [14.122, 9.766, 10.563], [12.127, 1.228, 13.129], [11.077, 6.619, 0.349], [10.706, 11.453, 5.598], [8.194, 10.52, 3.36], [8.843, 5.906, 1.25]], "Se": [[0.734, 8.924, 8.95], [4.253, 6.381, 5.616], [0.862, 13.516, 3.822], [12.679, 3.051, 4.588], [2.691, 11.517, 10.852], [3.826, 3.022, 4.248], [11.83, 4.882, 1.918], [0.306, 6.336, 1.186], [12.685, 11.733, 4.174], [12.937, 5.842, 11.59], [7.807, 0.038, 14.843], [11.176, 1.202, 0.506], [5.433, 7.845, 8.38], [1.491, 0.883, 11.57], [6.841, 11.742, 1.749], [4.182, 13.261, 7.822], [7.594, 8.212, 11.607], [5.93, 8.16, 2.583], [14.719, 9.411, 5.842], [4.522, 13.627, 4.204], [5.878, 1.604, 9.837], [8.994, 12.598, 4.336], [2.997, 2.997, 7.865], [4.532, 9.933, 13.701], [2.526, 8.768, 3.801], [10.107, 9.885, 2.027], [10.49, 10.702, 10.122]], "Te": [[11.851, 8.278, 10.561], [10.674, 11.847, 0.421], [3.269, 13.031, 1.13], [6.998, 4.302, 7.043], [4.294, 5.985, 10.195], [10.152, 2.245, 11.648], [3.96, 10.682, 8.006], [9.512, 6.856, 3.554], [11.24, 4.691, 9.176], [0.867, 0.441, 14.101], [9.07, 7.743, 7.418], [0.993, 14.705, 8.123], [0.864, 4.439, 8.074], [14.299, 14.222, 1.838], [12.789, 5.891, 7.237], [7.164, 7.785, 0.375], [3.832, 3.842, 12.252], [7.165, 5.939, 10.401], [13.141, 11.875, 8.638], [0.727, 5.645, 5.344], [9.738, 4.541, 6.701], [10.762, 5.382, 12.923], [7.056, 14.249, 10.614], [7.321, 4.452, 12.842], [7.297, 0.883, 3.875], [14.682, 2.844, 2.999], [6.15, 9.812, 10.061], [8.801, 10.461, 8.211], [13.787, 7.438, 3.065], [11.515, 0.79, 4.015], [11.21, 9.926, 13.23], [6.258, 1.65, 7.308], [6.769, 6.361, 4.317], [11.739, 13.61, 12.341], [1.276, 4.715, 12.777], [4.617, 1.852, 1.556], [2.252, 1.503, 5.928], [5.675, 1.02, 13.87], [13.456, 1.095, 8.61], [4.104, 13.418, 11.986], [14.214, 12.657, 13.159], [9.639, 0.153, 9.908], [5.929, 10.458, 5.963], [1.621, 10.937, 0.422], [9.426, 0.846, 5.773], [7.813, 11.431, 12.204], [2.196, 2.651, 0.491], [11.631, 8.356, 6.495], [5.278, 5.707, 14.129], [11.205, 13.393, 7.306], [14.677, 2.624, 10.757], [8.19, 3.04, 2.487], [1.055, 6.532, 10.476], [13.37, 8.515, 14.367], [0.724, 8.667, 12.579]]}}, "notes_on_the_results": {"why_null": "Values of youngs_modulus_gpa, bulk_modulus_gpa and shear_modulus_gpa that aren't known to be sound are left out."}, "run_times": ["melt and quench on a learned NEP in LAMMPS, and an anneal on PET-MAD-S 1.6, of which only 4 hot melts are used here, 6 runs (100 atoms): 951 to 1,229 s each on 4 vCPUs (AMD EPYC).", "r²SCAN+rVV10 dynamics in the DFT code, for one of a quench's four stages, 16 runs (100 atoms): 183 to 249 s each on one H100.", "r²SCAN+rVV10 relaxation, 4 runs (100 atoms): 602 to 694 s each on 8 vCPUs (AMD EPYC).", "r²SCAN optical spectrum and HSE06 levels in the DFT code, 4 runs (100 atoms): 125 to 229 s each on 16 vCPUs (AMD EPYC, Intel Xeon).", "r²SCAN+rVV10 elastic constants in the DFT code, with the ions' moves proposed by the learned potential PET-MAD-S 1.6, 4 runs (100 atoms): 213 to 609 s each on 16 vCPUs (AMD EPYC, Intel Xeon).", "r²SCAN response to a field in the DFT code, 4 runs (100 atoms): 24 to 32 s each on one H100.", "r²SCAN+rVV10 force constants in the DFT code, along moves proposed by the learned potential PET-MAD-S 1.6, 4 runs (100 atoms): 157 to 308 s each on 16 vCPUs (AMD EPYC, Intel Xeon)."]}